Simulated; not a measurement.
{"formula": "Cu3VO4", "space_group": "I-42m", "property": "infrared spectrum", "method": {"name": "r²SCAN, from the harmonic vibrations at Γ and the Born charges", "program": "dft", "known_error": "In our tests of r²SCAN on 200 measured infrared and Raman lines of 41 crystals, half of the frequencies were within 1.6% and nine in ten within 7%, soft ones worst, but no intensity was compared with a measurement."}, "notes": ["By symmetry, the optical modes are 2A1 + 2B1, seen in Raman spectra alone; 4B2 + 6E, seen in both Raman and infrared spectra; and A2, seen in neither.", "The remaining notes are on the crystal's structure and ground state.", "A real form can lie above another if it is made at high pressure or temperature. DFT can also misrank two forms, as r²SCAN puts rutile above anatase, and hcp Co above bcc.", "r²SCAN binds monovalent Cu in oxides too weakly against divalent Cu and the metal, by about 0.1 eV for each Cu atom in our test against measurement. So it makes Cu₂O unstable against CuO and Cu, though the real one is stable.", "r²SCAN puts Cu's and Ag's filled d levels too high, so such a compound's gap is typically 0.8 to 1.5 eV too narrow, and can close."], "caution": "The crystal's structure or ground state is in some doubt; see the notes after the results.", "values": {"infrared_active_lines": 10, "strongest_line_cm-1": null, "as_calculated_for_the_unstable_structure": {"strongest_line_cm-1": 691, "its_intensity_km_per_mol": 2878, "total_intensity_km_per_mol": 5036, "highest_polar_longitudinal_frequency_cm-1": 754, "lines": [{"frequency_cm-1": -53, "symmetry": "B2 (∥ c)", "relative_intensity": 0, "raman_active": true, "kinetic_energy": "Cu 79%"}, {"frequency_cm-1": -50, "symmetry": "E (⊥ c)", "relative_intensity": 0, "raman_active": true, "kinetic_energy": "Cu 89%"}, {"frequency_cm-1": 168, "symmetry": "E (⊥ c)", "relative_intensity": 3, "raman_active": true, "kinetic_energy": "Cu 60%, V 20%, O 20%"}, {"frequency_cm-1": 313, "symmetry": "B2 (∥ c)", "relative_intensity": 5, "raman_active": true, "kinetic_energy": "O 84%", "motion": "bends VO₄ groups"}, {"frequency_cm-1": 349, "symmetry": "E (⊥ c)", "relative_intensity": 9, "raman_active": true, "kinetic_energy": "O 83%", "motion": "bends VO₄ groups"}, {"frequency_cm-1": 691, "symmetry": "E (⊥ c)", "relative_intensity": 100, "raman_active": true, "kinetic_energy": "O 68%, V 32%", "motion": "stretches V–O antisymmetrically"}, {"frequency_cm-1": 694, "symmetry": "B2 (∥ c)", "relative_intensity": 56, "raman_active": true, "kinetic_energy": "O 69%, V 31%", "motion": "stretches V–O antisymmetrically"}], "all_absorbing_lines_cm-1": [-53, -50, 49, 168, 185, 313, 331, 349, 691, 694], "their_relative_intensities": [0, 0, 1, 3, 1, 5, 0, 9, 100, 56]}}, "structure": {"cell": {"a": 4.534, "c": 8.929}, "sites": [["Cu", "2a", 0, 0, 0], ["Cu", "4d", 0, 0.5, 0.25], ["V", "2b", 0, 0, 0.5], ["O", "8i", 0.2242, 0.2242, 0.3866]], "relaxed_in": "r²SCAN", "starting_structure": "a calculated one from the Materials Project"}, "ground_state": {"method": "r²SCAN", "program": "dft", "energy_above_hull_meV_per_atom": 53, "magnetic_order": "none"}, "notes_on_the_results": {"notes": ["No line or strength counts as a value, since the structure is unstable.", "The Born charges, as means over directions and each element's atoms, are 0.77 for Cu, 5.07 for V and −1.84 for O.", "An imaginary frequency means that in r²SCAN the crystal would distort along that vibration. Moving the atoms along the vibration at 53i cm⁻¹ would lower the space group to Fmm2.", "The lines are at their harmonic, transverse frequencies, and a negative one is imaginary. Stability away from Γ wasn't calculated. Only some are described one by one, mostly the strongest. Intensities are areas, averaged over directions and for a mole of the formula as it's written. A relative one has the largest as 100. Brackets give the direction of the field that is absorbed. Only the main shares of the kinetic energy are given. A line with no motion named may still stretch bonds.", "The remaining notes are on the crystal's structure and ground state.", "Another structure of this formula, one built by analogy with a form of Ag₃VO₄, in space group C2/c, lies 24 meV per atom below the crystal."]}, "run_times": {"this_property": ["r²SCAN DFPT Γ-point phonons, permittivity and Born charges with their ground state (8 atoms, 432 k-points, 576-point k-mesh for the field's response in a reduced basis): 9.9 min on 16 vCPUs (Intel Xeon)."]}}